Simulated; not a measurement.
{"material": "amorphous Nb₀.₈Y₀.₂O₂.₃ on Ga₂AsSb", "family": "amorphous insulators on silicon, germanium and other cubic channels", "design": {"channel": "Ga2AsSb", "host": "Nb", "guest": "Y", "share": 0.2, "nitrogen": 0}, "what": "one periodic stack of amorphous Nb₀.₈Y₀.₂O₂.₃ and Ga₂AsSb(001), with two interfaces", "formula": "Ga48Nb32Y8As20O104Sb20", "method": "A stack is periodic, with two abrupt interfaces on Ga₂AsSb(001), and has no native oxide, interlayer, hydrogen or fixed charge. Both of the channel's faces end in Ga. The insulator has just enough extra anions to take the electrons of the faces' cut bonds. The channel is an unstrained, ordered cell of eight atoms, and not a random alloy. The insulator was melted and quenched between the faces by the learned potential PET-MAD, with every mass set to 25 u, under restraints that keep the channel whole, its back bonds free of anions, the anions apart and the film unpolarised. Then r²SCAN relaxed it for up to about eight steps at one k-point, with the channel's inner planes held, and lined up the two sides by the potentials at their atoms. The insulator's edges are medians over 6 cells of the glass alone, which PET-MAD quenched and r²SCAN relaxed. They are from PBE0 with 1/ε∞ of exact exchange, in one snapshot of PET-MAD's zero-point and 300 K vibrations. The channel's edges are HSE06's at r²SCAN's lattice, with the valence edge raised as spin–orbit coupling raises r²SCAN's. The code is our DFT code, but for the channel's lattice and spin–orbit shift and the glass's ε∞, which are VASP's.", "check_against_measurements": {"summary": "This method failed its check, against internal photoemission from one group on 12 channels and photoemission from seven groups on silicon. Between channels, a change in the insulator's conduction edge over the channel's valence edge was 0.68 eV off (root mean square), where 0.5 was allowed and predicting no change gives 0.70. A change of insulator was 0.69 eV off for electrons, against 0.64, and 0.87 for holes, against 0.92. Without silica, both were about twice as far off as predicting no change. Against internal photoemission, the conduction edges of insulators other than silica lay 0.5 eV too low on silicon, on average, and 0.5 eV too high on germanium. Barriers for holes were 0.7 eV too high on average, and Al₂O₃'s and HfO₂'s on silicon 0.9 to 2.3 eV too high. Nine of the alloy channels weren't compared, SiGe among them. The channel's gap, which the barrier for electrons subtracts, is unchecked, as are the density, the permittivity and the bonds.", "properties": {}}, "caveats": ["The potential feels no long-range field, and it sets where the ions near the interface end up, and so the interface's dipole. Melting eight pairs again in r²SCAN moved their mean barriers by up to 0.7 eV, and the standard errors leave that out.", "A stack has a gap if r²SCAN gives it over 0.3 eV at its one k-point. The others are averaged in, and the mean is unsound if they are the majority.", "By our own rule, a cell is partly crystallised if its cations' strongest Bragg peak is over half a perfect crystal's. Glassy ones have 0.15 to 0.4 of it, and some lie between.", "The hybrid's gaps of these glasses can miss those of real films by about 2 eV either way. Silica's is 9.9 eV against a measured 8.9 (Afanas'ev and Stesmans, 2000)."], "this_stack": {"electron_barrier_ev": 1.168, "hole_barrier_ev": 3.73, "r2scan_gap_at_one_k_point_ev": 1.279}, "mean_of_all_stacks": {"electron_barrier_ev": 1.167, "hole_barrier_ev": 3.73, "percent_with_a_gap": 100.0}, "partly_crystallised": false, "strongest_bragg_peak_of_the_cations": 0.176, "mean_atom_of_the_channel_faces": {"bonds_to_insulator_anions": 2.062, "bonds_to_insulator_cations": 0.0, "bonds_along_the_face": 0.0, "share_with_under_four_bonds": 0.0}, "largest_force_left_ev_angstrom": 0.065, "quench_ps": 13.8, "structure_from_learned_potential": {"lattice_angstrom": [[11.814, 0.0, 0.0], [0.0, 11.814, 0.0], [0.0, 0.0, 36.268]], "sites_fractional": [["Ga", 0.0159, 0.0069, 0.3997], ["Ga", 0.226, 0.2034, 0.431], ["Ga", 0.9939, 0.4679, 0.4042], ["Ga", 0.2643, 0.7798, 0.4011], ["Ga", 0.5503, 0.0253, 0.4126], ["Ga", 0.7595, 0.275, 0.4025], ["Ga", 0.5377, 0.5172, 0.4026], ["Ga", 0.7251, 0.7303, 0.4006], ["As", 0.1349, 0.3634, 0.3685], ["Sb", 0.3778, 0.1348, 0.3769], ["As", 0.1353, 0.8862, 0.3619], ["Sb", 0.3784, 0.6251, 0.3662], ["As", 0.6342, 0.384, 0.362], ["Sb", 0.8771, 0.1325, 0.3631], ["As", 0.6229, 0.8784, 0.367], ["Sb", 0.8837, 0.6232, 0.3657], ["Ga", 0.0169, 0.2568, 0.3253], ["Ga", 0.2547, 0.0156, 0.3264], ["Ga", 0.0133, 0.7529, 0.3252], ["Ga", 0.2364, 0.4969, 0.3273], ["Ga", 0.506, 0.2514, 0.3279], ["Ga", 0.7412, 0.001, 0.3259], ["Ga", 0.5083, 0.7512, 0.3256], ["Ga", 0.7484, 0.5081, 0.3233], ["As", 0.125, 0.125, 0.285], ["Sb", 0.375, 0.375, 0.285], ["As", 0.125, 0.625, 0.285], ["Sb", 0.375, 0.875, 0.285], ["As", 0.625, 0.125, 0.285], ["Sb", 0.875, 0.375, 0.285], ["As", 0.625, 0.625, 0.285], ["Sb", 0.875, 0.875, 0.285], ["Ga", 0.0087, 0.0, 0.2443], ["Ga", 0.2413, 0.25, 0.2443], ["Ga", 0.0087, 0.5, 0.2443], ["Ga", 0.2413, 0.75, 0.2443], ["Ga", 0.5087, 0.0, 0.2443], ["Ga", 0.7413, 0.25, 0.2443], ["Ga", 0.5087, 0.5, 0.2443], ["Ga", 0.7413, 0.75, 0.2443], ["As", 0.125, 0.375, 0.2036], ["Sb", 0.375, 0.125, 0.2036], ["As", 0.125, 0.875, 0.2036], ["Sb", 0.375, 0.625, 0.2036], ["As", 0.625, 0.375, 0.2036], ["Sb", 0.875, 0.125, 0.2036], ["As", 0.625, 0.875, 0.2036], ["Sb", 0.875, 0.625, 0.2036], ["Ga", 0.0087, 0.25, 0.1629], ["Ga", 0.2413, 0.0, 0.1629], ["Ga", 0.0087, 0.75, 0.1629], ["Ga", 0.2413, 0.5, 0.1629], ["Ga", 0.5087, 0.25, 0.1629], ["Ga", 0.7413, 0.0, 0.1629], ["Ga", 0.5087, 0.75, 0.1629], ["Ga", 0.7413, 0.5, 0.1629], ["As", 0.125, 0.125, 0.1221], ["Sb", 0.375, 0.375, 0.1221], ["As", 0.125, 0.625, 0.1221], ["Sb", 0.375, 0.875, 0.1221], ["As", 0.625, 0.125, 0.1221], ["Sb", 0.875, 0.375, 0.1221], ["As", 0.625, 0.625, 0.1221], ["Sb", 0.875, 0.875, 0.1221], ["Ga", 0.0134, 0.9979, 0.0801], ["Ga", 0.2389, 0.2522, 0.0791], ["Ga", 0.0068, 0.5045, 0.0815], ["Ga", 0.2451, 0.7458, 0.0825], ["Ga", 0.4978, 0.0163, 0.0809], ["Ga", 0.749, 0.2374, 0.0797], ["Ga", 0.5155, 0.4959, 0.0806], ["Ga", 0.7386, 0.7498, 0.0817], ["As", 0.1186, 0.3812, 0.0397], ["Sb", 0.3687, 0.1364, 0.0333], ["As", 0.1381, 0.8742, 0.0423], ["Sb", 0.3745, 0.6206, 0.0406], ["As", 0.6406, 0.3726, 0.0414], ["Sb", 0.8816, 0.1118, 0.0346], ["As", 0.6195, 0.8863, 0.0458], ["Sb", 0.8793, 0.6319, 0.0403], ["Ga", 0.9853, 0.2804, 0.9969], ["Ga", 0.2566, 0.9751, 0.994], ["Ga", 0.0314, 0.7439, 0.0014], ["Ga", 0.2106, 0.5307, 0.0005], ["Ga", 0.5108, 0.2806, 0.9981], ["Ga", 0.7627, 0.9489, 0.9996], ["Ga", 0.4726, 0.7943, 0.01], ["Ga", 0.7847, 0.4693, 0.0006], ["O", 0.6082, 0.93, 0.5875], ["Nb", 0.099, 0.6585, 0.4739], ["Y", 0.3574, 0.3134, 0.5665], ["Nb", 0.2034, 0.681, 0.8087], ["O", 0.0905, 0.3702, 0.8218], ["O", 0.4729, 0.5239, 0.828], ["O", 0.6412, 0.7897, 0.728], ["O", 0.0851, 0.7878, 0.7984], ["Nb", 0.6006, 0.0732, 0.9291], ["Nb", 0.8298, 0.3865, 0.4782], ["O", 0.7027, 0.307, 0.4499], ["O", 0.2234, 0.1666, 0.6767], ["O", 0.215, 0.2086, 0.8905], ["O", 0.1602, 0.7136, 0.4307], ["O", 0.1088, 0.6277, 0.9774], ["Nb", 0.9298, 0.7276, 0.8103], ["O", 0.6275, 0.2672, 0.8254], ["O", 0.7538, 0.7717, 0.5157], ["O", 0.5099, 0.5847, 0.751], ["O", 0.6934, 0.3165, 0.6711], ["O", 0.0847, 0.1961, 0.505], ["O", 0.2734, 0.5036, 0.9538], ["O", 0.4586, 0.072, 0.714], ["O", 0.0229, 0.4823, 0.8868], ["O", 0.6208, 0.1661, 0.6041], ["O", 0.4529, 0.2812, 0.6982], ["Nb", 0.0992, 0.8476, 0.9207], ["O", 0.5517, 0.9677, 0.8292], ["O", 0.2164, 0.6473, 0.8559], ["Nb", 0.4095, 0.4624, 0.9276], ["O", 0.8796, 0.373, 0.9785], ["O", 0.4151, 0.1588, 0.8555], ["Nb", 0.7129, 0.3985, 0.8233], ["O", 0.8297, 0.1011, 0.8051], ["Y", 0.4196, 0.8028, 0.923], ["O", 0.3808, 0.6334, 0.474], ["Nb", 0.5532, 0.126, 0.8381], ["O", 0.8677, 0.3689, 0.8262], ["O", 0.9724, 0.9739, 0.5094], ["O", 0.5977, 0.7245, 0.8048], ["O", 0.5204, 0.1341, 0.7837], ["O", 0.4185, 0.9326, 0.5134], ["O", 0.5837, 0.5498, 0.5042], ["O", 0.9376, 0.9421, 0.4394], ["O", 0.5489, 0.7684, 0.4901], ["O", 0.5437, 0.3487, 0.5613], ["Nb", 0.3695, 0.197, 0.6617], ["Y", 0.5941, 0.6337, 0.8626], ["O", 0.5234, 0.2218, 0.4806], ["O", 0.7878, 0.5367, 0.4811], ["O", 0.8268, 0.7073, 0.7706], ["Nb", 0.9811, 0.4796, 0.8395], ["O", 0.3302, 0.7813, 0.803], ["O", 0.4552, 0.3386, 0.8958], ["O", 0.6813, 0.4727, 0.865], ["O", 0.1793, 0.3394, 0.5516], ["Nb", 0.6983, 0.7082, 0.9529], ["O", 0.7846, 0.2957, 0.592], ["Nb", 0.6752, 0.1556, 0.475], ["O", 0.9777, 0.7475, 0.4899], ["O", 0.3045, 0.1122, 0.4655], ["O", 0.274, 0.5586, 0.7788], ["O", 0.7391, 0.2721, 0.7502], ["Nb", 0.1546, 0.2621, 0.7901], ["Y", 0.6168, 0.9161, 0.5251], ["O", 0.9713, 0.386, 0.5012], ["O", 0.2753, 0.4428, 0.8886], ["Nb", 0.3713, 0.801, 0.4839], ["Nb", 0.6783, 0.6571, 0.7525], ["Nb", 0.6601, 0.2523, 0.5606], ["Nb", 0.4315, 0.1957, 0.7476], ["O", 0.0233, 0.5491, 0.4462], ["O", 0.6756, 0.1214, 0.4215], ["O", 0.552, 0.0192, 0.4657], ["Nb", 0.8699, 0.8721, 0.4808], ["O", 0.7406, 0.3001, 0.5149], ["O", 0.1833, 0.0081, 0.9492], ["O", 0.0917, 0.1336, 0.8077], ["O", 0.7079, 0.5645, 0.7141], ["O", 0.6852, 0.4925, 0.7826], ["O", 0.4752, 0.8923, 0.7615], ["Nb", 0.5658, 0.9392, 0.7228], ["O", 0.3574, 0.8529, 0.4363], ["O", 0.049, 0.5875, 0.8058], ["O", 0.0911, 0.1094, 0.4327], ["O", 0.5629, 0.9164, 0.6704], ["O", 0.2272, 0.772, 0.4984], ["O", 0.8813, 0.3749, 0.4251], ["Nb", 0.4826, 0.8301, 0.8132], ["Nb", 0.772, 0.2253, 0.6405], ["Nb", 0.322, 0.3047, 0.8674], ["O", 0.4731, 0.5976, 0.9123], ["O", 0.0694, 0.2172, 0.9586], ["O", 0.4692, 0.4333, 0.4391], ["Nb", 0.4235, 0.1012, 0.4966], ["O", 0.3044, 0.3265, 0.8166], ["O", 0.0878, 0.2985, 0.7459], ["Y", 0.9675, 0.0367, 0.8413], ["O", 0.4412, 0.0783, 0.6349], ["O", 0.4867, 0.9752, 0.9196], ["O", 0.7201, 0.5578, 0.9633], ["O", 0.9769, 0.1485, 0.8906], ["Nb", 0.4223, 0.4981, 0.7823], ["O", 0.7906, 0.8022, 0.981], ["O", 0.9206, 0.2315, 0.6564], ["O", 0.4781, 0.3557, 0.762], ["O", 0.733, 0.0684, 0.6511], ["O", 0.9294, 0.11, 0.7299], ["O", 0.473, 0.4068, 0.9702], ["O", 0.8621, 0.1766, 0.4725], ["O", 0.3494, 0.3018, 0.6262], ["O", 0.7122, 0.9981, 0.9541], ["O", 0.5488, 0.7485, 0.9661], ["O", 0.4695, 0.7808, 0.8632], ["Y", 0.6323, 0.3975, 0.7233], ["O", 0.6326, 0.1116, 0.5296], ["Nb", 0.1039, 0.129, 0.9185], ["O", 0.0137, 0.849, 0.9639], ["Nb", 0.9982, 0.102, 0.48], ["O", 0.3526, 0.4141, 0.5146], ["O", 0.152, 0.5387, 0.5055], ["O", 0.6495, 0.1185, 0.8815], ["Nb", 0.5918, 0.0151, 0.6288], ["O", 0.0316, 0.7302, 0.8981], ["O", 0.0872, 0.9708, 0.8868], ["O", 0.381, 0.1527, 0.5418], ["O", 0.692, 0.0224, 0.7377], ["O", 0.1978, 0.3299, 0.4591], ["Nb", 0.7998, 0.1291, 0.7568], ["Nb", 0.4462, 0.4959, 0.485], ["O", 0.2391, 0.7684, 0.9233], ["Y", 0.1525, 0.5881, 0.9123], ["O", 0.7736, 0.7699, 0.4475], ["Nb", 0.6789, 0.6699, 0.4829], ["O", 0.2835, 0.1879, 0.7598], ["O", 0.8965, 0.8627, 0.8317], ["O", 0.6281, 0.6272, 0.4271], ["O", 0.6948, 0.7303, 0.9035], ["Nb", 0.1364, 0.3765, 0.5055], ["O", 0.7534, 0.9822, 0.4876], ["O", 0.8678, 0.6102, 0.8398], ["Y", 0.0508, 0.201, 0.6974], ["O", 0.5594, 0.1897, 0.9599], ["O", 0.3702, 0.8737, 0.9814]]}, "structure_after_r2scan": {"lattice_angstrom": [[11.814, 0.0, 0.0], [0.0, 11.814, 0.0], [0.0, 0.0, 36.268]], "sites_fractional": [["Ga", 0.0108, 0.9976, 0.4009], ["Ga", 0.2219, 0.1927, 0.4324], ["Ga", 0.9929, 0.4612, 0.4056], ["Ga", 0.2566, 0.7734, 0.4021], ["Ga", 0.5392, 0.0053, 0.4134], ["Ga", 0.7638, 0.2791, 0.4028], ["Ga", 0.5308, 0.5092, 0.4028], ["Ga", 0.7223, 0.723, 0.4006], ["As", 0.133, 0.3571, 0.3691], ["Sb", 0.3755, 0.1277, 0.3786], ["As", 0.1326, 0.8829, 0.3621], ["Sb", 0.3734, 0.6208, 0.3672], ["As", 0.6337, 0.3816, 0.3623], ["Sb", 0.8736, 0.1277, 0.365], ["As", 0.6198, 0.8697, 0.3668], ["Sb", 0.8835, 0.6182, 0.3671], ["Ga", 0.013, 0.2525, 0.3256], ["Ga", 0.2529, 0.0137, 0.3266], ["Ga", 0.0104, 0.7494, 0.3253], ["Ga", 0.2328, 0.4928, 0.3274], ["Ga", 0.5041, 0.248, 0.3283], ["Ga", 0.7387, 0.9985, 0.3261], ["Ga", 0.5034, 0.7454, 0.3254], ["Ga", 0.7479, 0.5072, 0.3233], ["As", 0.125, 0.125, 0.285], ["Sb", 0.375, 0.375, 0.285], ["As", 0.125, 0.625, 0.285], ["Sb", 0.375, 0.875, 0.285], ["As", 0.625, 0.125, 0.285], ["Sb", 0.875, 0.375, 0.285], ["As", 0.625, 0.625, 0.285], ["Sb", 0.875, 0.875, 0.285], ["Ga", 0.0087, 0.0, 0.2443], ["Ga", 0.2413, 0.25, 0.2443], ["Ga", 0.0087, 0.5, 0.2443], ["Ga", 0.2413, 0.75, 0.2443], ["Ga", 0.5087, 0.0, 0.2443], ["Ga", 0.7413, 0.25, 0.2443], ["Ga", 0.5087, 0.5, 0.2443], ["Ga", 0.7413, 0.75, 0.2443], ["As", 0.125, 0.375, 0.2036], ["Sb", 0.375, 0.125, 0.2036], ["As", 0.125, 0.875, 0.2036], ["Sb", 0.375, 0.625, 0.2036], ["As", 0.625, 0.375, 0.2036], ["Sb", 0.875, 0.125, 0.2036], ["As", 0.625, 0.875, 0.2036], ["Sb", 0.875, 0.625, 0.2036], ["Ga", 0.0087, 0.25, 0.1629], ["Ga", 0.2413, 0.0, 0.1629], ["Ga", 0.0087, 0.75, 0.1629], ["Ga", 0.2413, 0.5, 0.1629], ["Ga", 0.5087, 0.25, 0.1629], ["Ga", 0.7413, 0.0, 0.1629], ["Ga", 0.5087, 0.75, 0.1629], ["Ga", 0.7413, 0.5, 0.1629], ["As", 0.125, 0.125, 0.1221], ["Sb", 0.375, 0.375, 0.1221], ["As", 0.125, 0.625, 0.1221], ["Sb", 0.375, 0.875, 0.1221], ["As", 0.625, 0.125, 0.1221], ["Sb", 0.875, 0.375, 0.1221], ["As", 0.625, 0.625, 0.1221], ["Sb", 0.875, 0.875, 0.1221], ["Ga", 0.0129, 0.9976, 0.0804], ["Ga", 0.2391, 0.2501, 0.0796], ["Ga", 0.006, 0.5038, 0.0818], ["Ga", 0.2465, 0.7438, 0.0828], ["Ga", 0.4983, 0.0155, 0.0809], ["Ga", 0.7502, 0.2347, 0.0801], ["Ga", 0.5157, 0.4946, 0.0811], ["Ga", 0.7386, 0.7491, 0.0819], ["As", 0.1143, 0.3743, 0.0407], ["Sb", 0.365, 0.1314, 0.0332], ["As", 0.1363, 0.8713, 0.043], ["Sb", 0.3726, 0.6149, 0.0408], ["As", 0.6404, 0.3696, 0.0423], ["Sb", 0.8779, 0.1047, 0.0341], ["As", 0.6178, 0.883, 0.0453], ["Sb", 0.8749, 0.6273, 0.0403], ["Ga", 0.9808, 0.2721, 0.9976], ["Ga", 0.2512, 0.9698, 0.9938], ["Ga", 0.0296, 0.7377, 0.0037], ["Ga", 0.2071, 0.521, 0.0028], ["Ga", 0.5105, 0.2725, 0.0006], ["Ga", 0.76, 0.9394, 0.998], ["Ga", 0.4677, 0.7899, 0.0112], ["Ga", 0.782, 0.4639, 0.001], ["O", 0.5951, 0.9061, 0.5877], ["Nb", 0.0981, 0.6502, 0.4757], ["Y", 0.3459, 0.2968, 0.5681], ["Nb", 0.1842, 0.6621, 0.8095], ["O", 0.0695, 0.3405, 0.8215], ["O", 0.4516, 0.4784, 0.8333], ["O", 0.6144, 0.7441, 0.7309], ["O", 0.0623, 0.7663, 0.8004], ["Nb", 0.5994, 0.069, 0.9298], ["Nb", 0.8219, 0.3715, 0.4807], ["O", 0.7009, 0.2893, 0.4502], ["O", 0.1995, 0.1284, 0.6798], ["O", 0.2062, 0.1981, 0.8888], ["O", 0.1492, 0.7175, 0.4329], ["O", 0.109, 0.622, 0.9799], ["Nb", 0.9129, 0.7076, 0.8163], ["O", 0.6107, 0.2656, 0.8257], ["O", 0.7476, 0.7575, 0.5152], ["O", 0.5019, 0.5285, 0.7577], ["O", 0.6598, 0.298, 0.6687], ["O", 0.0775, 0.1834, 0.5071], ["O", 0.2614, 0.4806, 0.9559], ["O", 0.4444, 0.0342, 0.7148], ["O", 0.0289, 0.4626, 0.8896], ["O", 0.6031, 0.1396, 0.6047], ["O", 0.4275, 0.2423, 0.7003], ["Nb", 0.0899, 0.8402, 0.9226], ["O", 0.5202, 0.9549, 0.8318], ["O", 0.2008, 0.6326, 0.8567], ["Nb", 0.4006, 0.4478, 0.9308], ["O", 0.8785, 0.3683, 0.9794], ["O", 0.4136, 0.1592, 0.8511], ["Nb", 0.6949, 0.3916, 0.839], ["O", 0.7852, 0.0807, 0.8084], ["Y", 0.4137, 0.7946, 0.9246], ["O", 0.3677, 0.6187, 0.474], ["Nb", 0.5509, 0.1137, 0.8366], ["O", 0.8488, 0.3535, 0.8402], ["O", 0.9629, 0.9621, 0.5107], ["O", 0.5627, 0.7066, 0.8056], ["O", 0.5382, 0.1083, 0.7808], ["O", 0.4121, 0.9183, 0.5149], ["O", 0.5717, 0.5358, 0.503], ["O", 0.9335, 0.9301, 0.4408], ["O", 0.5401, 0.7507, 0.4914], ["O", 0.5339, 0.3286, 0.5646], ["Nb", 0.3446, 0.1592, 0.6634], ["Y", 0.5686, 0.6158, 0.8625], ["O", 0.5213, 0.2023, 0.4807], ["O", 0.7794, 0.5231, 0.4839], ["O", 0.803, 0.6871, 0.7784], ["Nb", 0.9753, 0.4565, 0.8438], ["O", 0.3003, 0.7743, 0.8046], ["O", 0.4379, 0.3152, 0.9014], ["O", 0.6476, 0.4523, 0.8814], ["O", 0.1698, 0.3291, 0.553], ["Nb", 0.6879, 0.6968, 0.9514], ["O", 0.7718, 0.2634, 0.5938], ["Nb", 0.6715, 0.1328, 0.4733], ["O", 0.9723, 0.7341, 0.4912], ["O", 0.2987, 0.1, 0.4671], ["O", 0.2641, 0.5411, 0.7816], ["O", 0.707, 0.2429, 0.7465], ["Nb", 0.143, 0.2295, 0.7924], ["Y", 0.61, 0.8982, 0.5249], ["O", 0.9647, 0.374, 0.5022], ["O", 0.2687, 0.4337, 0.889], ["Nb", 0.3662, 0.7878, 0.4849], ["Nb", 0.6599, 0.6224, 0.7618], ["Nb", 0.648, 0.2303, 0.5605], ["Nb", 0.4208, 0.1533, 0.7497], ["O", 0.0321, 0.5358, 0.4478], ["O", 0.6678, 0.0985, 0.4225], ["O", 0.544, 0.9982, 0.4667], ["Nb", 0.8656, 0.8583, 0.4817], ["O", 0.7307, 0.2915, 0.5177], ["O", 0.1765, 0.0004, 0.9486], ["O", 0.069, 0.1068, 0.8104], ["O", 0.7038, 0.5157, 0.7291], ["O", 0.672, 0.5139, 0.8077], ["O", 0.4588, 0.8685, 0.7624], ["Nb", 0.5539, 0.8961, 0.7219], ["O", 0.3529, 0.8415, 0.4377], ["O", 0.033, 0.5642, 0.808], ["O", 0.0861, 0.099, 0.4344], ["O", 0.5489, 0.8819, 0.6698], ["O", 0.2235, 0.7589, 0.5011], ["O", 0.8776, 0.3718, 0.4275], ["Nb", 0.4533, 0.8179, 0.8145], ["Nb", 0.7457, 0.2005, 0.6421], ["Nb", 0.3129, 0.2976, 0.8682], ["O", 0.4537, 0.5866, 0.9145], ["O", 0.0638, 0.2084, 0.9584], ["O", 0.4617, 0.4214, 0.4384], ["Nb", 0.4184, 0.0854, 0.4975], ["O", 0.2865, 0.3195, 0.816], ["O", 0.0867, 0.2614, 0.7467], ["Y", 0.9369, 0.0258, 0.8446], ["O", 0.4196, 0.0432, 0.6364], ["O", 0.4874, 0.9669, 0.923], ["O", 0.7129, 0.549, 0.9639], ["O", 0.9634, 0.1435, 0.8916], ["Nb", 0.3966, 0.4529, 0.7881], ["O", 0.7807, 0.7934, 0.9782], ["O", 0.8904, 0.2049, 0.6623], ["O", 0.4533, 0.3153, 0.7632], ["O", 0.7069, 0.0453, 0.6549], ["O", 0.9023, 0.0889, 0.7375], ["O", 0.4691, 0.3996, 0.9731], ["O", 0.8556, 0.1648, 0.475], ["O", 0.3273, 0.2651, 0.6282], ["O", 0.7178, 0.9981, 0.9527], ["O", 0.5421, 0.7382, 0.9676], ["O", 0.4446, 0.763, 0.8643], ["Y", 0.5951, 0.366, 0.7214], ["O", 0.6229, 0.092, 0.5304], ["Nb", 0.0931, 0.1203, 0.9181], ["O", 0.01, 0.8444, 0.9665], ["Nb", 0.9934, 0.0903, 0.4814], ["O", 0.3464, 0.3959, 0.5153], ["O", 0.148, 0.5294, 0.5088], ["O", 0.6427, 0.1093, 0.8806], ["Nb", 0.5728, 0.9896, 0.6288], ["O", 0.0224, 0.718, 0.9021], ["O", 0.0651, 0.9619, 0.8887], ["O", 0.3761, 0.1395, 0.5427], ["O", 0.6806, 0.9779, 0.7362], ["O", 0.1911, 0.3182, 0.4609], ["Nb", 0.7626, 0.1021, 0.7586], ["Nb", 0.4349, 0.4811, 0.4844], ["O", 0.2315, 0.763, 0.924], ["Y", 0.1485, 0.5812, 0.9152], ["O", 0.7667, 0.761, 0.448], ["Nb", 0.6726, 0.6546, 0.4822], ["O", 0.2802, 0.1417, 0.7701], ["O", 0.8808, 0.8436, 0.8374], ["O", 0.6255, 0.6176, 0.4277], ["O", 0.6705, 0.7165, 0.9018], ["Nb", 0.131, 0.3688, 0.5066], ["O", 0.7475, 0.9701, 0.4883], ["O", 0.8643, 0.5903, 0.848], ["Y", 0.0247, 0.1647, 0.7003], ["O", 0.5606, 0.1821, 0.962], ["O", 0.3633, 0.8662, 0.9824]]}, "definitions": "The barrier for holes is the channel's valence edge less the insulator's, and that for electrons is the insulator's conduction edge less the channel's. By our own rule, the glass's valence edge passes over one filled level for every 20 anions, which in oxides usually puts it 0.2 to 0.7 eV under the highest, and with nitrogen can put it further. Its conduction edge passes over up to as many empty levels that are spread over fewer than ten atoms.", "run_times": ["r²SCAN and HSE06 on the channel's crystal in our DFT code (8 atoms): 91 s on 16 vCPUs (AMD EPYC).", "melt, quench and vibrations of the glass with PET-MAD, 6 runs (99 atoms): 2,454 to 2,585 s each on 4 vCPUs (AMD EPYC).", "r²SCAN relaxation of the glass in our DFT code, 6 runs (99 atoms): 217 to 1,347 s each on 16 vCPUs (AMD EPYC, Intel Xeon).", "levels of the glass in our DFT code, once with HSE06 and twice with dielectric-dependent PBE0, 6 runs (99 atoms): 314 to 1,065 s each on 16 vCPUs (AMD EPYC, Intel Xeon).", "melt and quench of the insulator on the channel with PET-MAD, 10 runs (232 atoms): 1,134 to 1,478 s each on 16 vCPUs (AMD EPYC).", "r²SCAN relaxation of the stack in our DFT code, 10 runs (232 atoms): 359 to 1,336 s each on 16 vCPUs (AMD EPYC, Intel Xeon)."]}